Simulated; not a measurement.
{"formula": "LaRuAl11", "space_group": "C2/m", "property": "optical response and colour of a metal", "method": {"name": "r²SCAN", "program": "dft", "known_error": "In our tests on 21 metals, its reflectance near 633 nm missed the measured one by 4 percentage points in the median, but by 19 to 28 in copper, TiN and AuAl₂, and in an earlier test by 38 in VN."}, "notes": ["The spectrum is that of independent particles, without local fields or spin–orbit coupling. The free electrons' damping isn't calculated, but taken as 0.1 eV. The transitions between bands are smeared by 0.1 eV, and their lifetimes, which would smooth peaks and dips, are left out.", "A reflectance is a flat surface's at normal incidence, and the colour is that of its mirror reflection in daylight. They and ε are means over polarisations. The film is free-standing and has that mean ε, and the sunlight is AM1.5G. The sphere is far smaller than the wavelength, and a value for a range is a mean over photon energy.", "r²SCAN misplaces the f levels of La, so the transitions from or to them are unreliable.", "The lowest plasmon is taken as the first energy at which ε₁ rises through zero with an ε₂ under 2, or under 5 if that zero is sharp. The strongest peak of energy loss can lie far higher. Over 8 eV ε₁ often grazes zero, so the plasmon can be many eV wide, and another zero could have counted. Its energy hasn't been tested against measurement."], "values": {"unscreened_plasma_energy_of_free_electrons_eV": 5.01, "least_unscreened_plasma_energy_over_polarisations_eV": 4.0, "polarisation_of_plasmon_and_onset": "in the direction in which the crystal conducts best", "lowest_plasmon_eV": 15.47, "interband_onset_eV": null, "reflectance_percent": {"450 nm": 66, "550 nm": 69, "633 nm": 71, "650 nm": 71}, "permittivity_at_633_nm": {"ε1": -17, "ε2": 31}, "interband_ε2": {"0.5 eV": 122, "0.75 eV": 86, "1 eV": 65, "1.25 eV": 54, "1.5 eV": 44, "2 eV": 30, "3 eV": 17, "5 eV": 6.7}, "plasmonic_quality_−ε1/ε2_at_633_nm": 0.53, "colour_CIELAB": {"L*": 87, "a*": 1, "b*": 3, "C*": 3}, "sunlight_absorbed_by_an_opaque_piece_percent": 28, "daylight_through_a_10_nm_film_percent": 14, "width_of_hyperbolic_range_eV": 0.0, "absorption_of_a_small_sphere_in_water_um2_per_um3": {"400 to 700 nm": 10, "700 to 1350 nm": 2.7}, "mean_interband_ε2_from_800_to_2500_nm": 70}, "structure": {"cell": {"a": 5.203, "b": 12.686, "c": 7.179, "beta": 110.42}, "sites": [["La", "2a", 0, 0, 0], ["Ru", "2d", 0, 0.5, 0.5], ["Al", "2c", 0, 0, 0.5], ["Al", "4e", 0.25, 0.25, 0], ["Al", "8j", 0.1111, 0.3895, 0.2323], ["Al", "8j", 0.1885, 0.174, 0.3609]], "relaxed_in": "r²SCAN", "starting_structure": "a calculated one from the Alexandria database"}, "ground_state": {"method": "r²SCAN", "program": "dft", "energy_above_hull_meV_per_atom": 34, "magnetic_order": "none"}, "notes_on_the_results": {"notes": ["The free electrons' plasma energy is 5.01 eV (5.8 at 40° from c, 5.1 at 20° from a and 4.0 along b). The plasmon is given for light polarised in the direction in which the crystal conducts best. With the transitions between bands, the lowest plasmon lies at 15.47 eV, where that polarisation's ε₁ rises through zero and ε₂, with the free electrons' part, is 0.21.", "For light polarised in the direction in which the crystal conducts best, the ε₂ of the transitions between bands is already over 1 at 0.3 eV, the lowest energy that is looked at, so no onset is given. A clear window, in which it stays under 1 just above the plasmon, is looked for only where the plasmon lies under 5 eV.", "At 633 nm, depending on the polarisation, the reflectance runs from 68 to 75%, a contrast of 7 points.", "The absorption of a small sphere of it in water has no strong, clear peak between 0.5 and 5 eV, but rises to 60 μm² per μm³ by 5 eV. The sphere's plasmon needs ε₁ near −3.5 and a small ε₂."]}, "run_times": {"this_property": ["r²SCAN single point with independent-particle optics (13 atoms, 324 k-points, 116 bands, k·p interpolation between the k-points): 37 s on 16 vCPUs (AMD EPYC)."]}}